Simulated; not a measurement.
{"formula": "K2NaNpBr8", "space_group": "P2/m", "property": "magnetic ground state among collinear orders", "method": {"name": "r²SCAN+rVV10", "program": "dft", "known_error": "On compounds of Ce, Yb and the actinides in our tests, it told rightly whether a magnet has a net moment or is an antiferromagnet in 29 of 41, and gave moments to 30 of 43 that have no magnetic order."}, "notes": ["The moments are spins alone, and a site's is that within a sphere whose radius is about 0.4 of its atom's shortest bond.", "A label such as Br1 counts that element's sites, in the structure's order.", "The values with spin–orbit coupling rest on a further run, with no atom moved and the spins started along c. All the others leave it out. A small change in an actinide's spin doesn't show that the coupling matters little.", "A partly filled 5f shell has several states in r²SCAN, and a calculation can end in one that is up to 0.1 eV per atom above the lowest, with another gap and another ranking of the magnetic orders.", "The moments on neptunium are the spins alone, without the orbital moment, which opposes the spin and is usually as large or larger. The real moments on neptunium, and their order, may be quite different, or they may vanish.", "r²SCAN puts the filled 5f levels of neptunium too high and the empty ones too low, so the real gap may be much wider than r²SCAN's, as it was by 1.5 to 2 eV in our tests of three dioxides.", "With spin–orbit coupling a gap in r²SCAN+rVV10 is usually too narrow, so it needn't be nearer the real one than the gap without."], "caution": "Some of these results are doubtful; see the notes after them.", "structure": {"cell": {"a": 6.789, "b": 8.7, "c": 7.214, "beta": 90.58}, "sites": [["K", "2i", 0, 0.248, 0], ["Na", "1g", 0.5, 0, 0.5], ["Np", "1h", 0.5, 0.5, 0.5], ["Br", "2m", 0.3356, 0, 0.1211], ["Br", "2n", 0.2956, 0.5, 0.1686], ["Br", "4o", 0.2539, 0.2672, 0.6224]], "relaxed_in": "r²SCAN+rVV10", "starting_structure": "a calculated one from the Alexandria database"}, "values": {"magnetic_order": "antiferromagnetic", "kind_of_order_is_decided_in_this_method": true, "net_moment_μB_per_formula_unit": 0.0, "site_moments_μB": {"Np": [2.97, -2.97], "Br1": [0.38, -0.38]}, "with_spin_orbit": {"sizes_of_spin_moments_μB": {"Np": 2.82, "Br": {"from": 0.02, "to": 0.38}}}, "without_it_on_the_same_k_points": {"sizes_of_spin_moments_μB": {"Np": 2.97, "Br": {"from": 0.03, "to": 0.38}}}, "list_of_orders": [{"order": "the ground state's order (spins opposed in all of the Np–Np pairs at 6.79 Å, none at 7.21 Å and none at 8.70 Å)", "energy_meV_per_magnetic_atom": -1.1}, {"order": "spins opposed in all of the Np–Np pairs at 6.79 Å, all at 7.21 Å and all at 8.70 Å", "energy_meV_per_magnetic_atom": -0.4}, {"order": "parallel spins", "energy_meV_per_magnetic_atom": 0}, {"order": "spins opposed in all of the Np–Np pairs at 6.79 Å, all at 7.21 Å and none at 8.70 Å", "energy_meV_per_magnetic_atom": 0.1}]}, "ground_state": {"method": "r²SCAN+rVV10", "program": "dft", "energy_above_hull_meV_per_atom": 102}, "notes_on_the_results": {"notes": ["By their coarse meshes of k-points, the list's energies can be several meV off.", "The crystal's relaxation moved far from the starting structure.", "Spins are opposed in all of the Np–Np pairs at 6.79 Å and in none at 7.21 Å. The spins form alternating (100) layers, 6.8 Å apart. With its spins parallel, the net moment is 4.00 μB per formula unit, which counts the spin outside the spheres too.", "This is the lowest state found from 14 collinear starts. The list's distances and energies, per Np, are from rougher runs with fewer k-points, on the structure relaxed from parallel spins. With the full k-points, and relaxed only where that promised a gain, this state lies 1.3 meV per Np below parallel spins. Relaxing this order promised next to no gain, so its structure is the one to which the parallel start relaxed. The list leaves out further states, from +0.4 up."]}}